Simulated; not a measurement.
{"reaction": "SbMe2Ph → SbMe2 + Ph", "what": "Loss of Ph from dimethyl(phenyl)antimony as a radical, in the gas", "ligands": {"Me": "methyl", "Ph": "phenyl"}, "about": "Each species is calculated as one uncharged molecule in vacuum, in its lowest form found, whatever its form in a real solid, liquid or vapour. Molecules are chosen to fill series, and some have never been made.", "series": ["Loss of Ph from MMe2Ph as a radical, in the gas", "Loss of X from SbMe2X as a radical, in the gas", "Loss of Ph from SbPhZ2 as a radical, in the gas"], "method": {"program": "The DFT code, in Gaussian basis sets, with all electrons and scalar relativity (X2C).", "structures": "Shapes, conformers and spins were searched with the learned potential OrbMol-v2. The lowest few of each spin were then relaxed in PBE0-D3(BJ), which also gave the harmonic vibrations. That used x2c-TZVPPall on C and H, and the energies' basis on other atoms.", "energies": "Single points on those structures, each with a search for lower electronic states, in x2c-TZVPPall (quadruple zeta from K on) with added diffuse functions, and with no counterpoise correction. Open shells are unrestricted, and so is a singlet where that lowers it. Each species has the spin that is lowest in ωB97M-V, which is the main method. ωB97M(2) is a double hybrid.", "CCSD(T)": "On restricted Hartree–Fock orbitals, in x2c-TZVPPall, plus MP2's change on going to x2c-QZVPPall with added diffuse functions. Hf to Hg instead have cc-pwCVTZ-PP and cc-pwCVQZ-PP, with core potentials. The valence is correlated, with any shells just under it, and the rest is frozen. It isn't extrapolated to a complete basis.", "thermal_terms": "An ideal gas at 1 bar, of rigid rotors with PBE0-D3(BJ)'s unscaled harmonic vibrations. The entropy of modes under about 100 cm⁻¹ is damped by Grimme's formula. Only one conformer counts, so entropies and free energies of floppy molecules are rough. All the methods share these terms, and the spin–orbit shift.", "charges_and_bond_orders": "Intrinsic charges and spin populations come from the DFT code's own form of intrinsic atomic orbitals, and bond orders are Wiberg–Mayer indices in similar orbitals.", "spin_orbit_coupling": "Its shift is that of self-consistent two-component PBE0, in a triple-zeta basis with spin–orbit core potentials on heavy atoms. A light degenerate radical has its first-order lowering instead, and a free F, Cl or Br atom has its hydride's shift plus that lowering (an atom's from the DFT code's built-in PBE atom)."}, "check_against_measurements": "This reaction counts as unchecked, as the check had too few cases like it. On 36 measured main-group bond enthalpies (nearly all to H, halogens or alkyls, and none of them to Ga or In), ωB97M-V is off by a mean of 10 kJ/mol (3.1%), and passes the marks that were set beforehand.", "check_of_the_search": "Of 139 random reactions that were searched again, with 2.5 times the effort and other random starts, 0 of 263 species and 2 of 32 saddles came out over 4 kJ/mol lower. The largest fall in a barrier was 41 kJ/mol (13%). The reaction enthalpies moved by a mean of 0.1 kJ/mol (0.04%). That leaves out 1 whose repeat hadn't ended.", "products_less_reactants": {"enthalpy_at_298_K_kJ_per_mol": {"ωB97M-V": 290.9, "PBE0-D3(BJ)": 282.8, "r²SCAN-D4": 264.6, "ωB97M(2)": 300.9, "CCSD(T)": 294.1}, "agreement": "The 5 values agree on its sign. They span 36 kJ/mol, or 12% of ωB97M-V's.", "its_parts_kJ_per_mol": {"ωB97M-V electronic energy": 301.2, "spin–orbit shift": -0.9, "PBE0-D3(BJ) zero-point energy": -9.8, "heating to 298 K": 0.3}, "PBE0-D3(BJ)_entropy_at_298_K_J_per_mol_K": 178, "ωB97M-V_Gibbs_energy_at_1_bar_kJ_per_mol": {"298 K": 238, "500 K": 200, "700 K": 164}, "D3(BJ)_dispersion's_part_of_PBE0's_value_kJ_per_mol": 16.8}, "the_broken_bond_in_PBE0-D3(BJ)": {"ligand": "Ph", "distances_Å": {"Sb–C": 2.15}, "bond_order": 0.9, "relaxed_force_constant_N_per_m": 220, "ligand's_intrinsic_charge_e": -0.26, "ligand's_Bader_charge_e": -0.4, "electronic_energy_to_part_the_unrelaxed_fragments_kJ_per_mol": 304, "their_relaxation_afterwards_kJ_per_mol": {"the rest": -1, "the ligand": -11}}, "ceilings_on_the_rate": {"method": "A rough ceiling, as no path was searched: the equilibrium constant, times the rate at which the two products would rejoin if every collision of hard spheres 5 Å across did so, and at most kT/h. A barrier to rejoining, a change of spin or the need to line up makes the real rate lower, perhaps by powers of ten. It's the forward rate alone, in the high-pressure limit, so a small molecule at a reactor's pressure can be far slower, and a surface far faster. The rates aren't checked against measurements, and an error of 10 kJ/mol changes one 8-fold at 300 °C. The methods share their entropies, whose error can be tenfold too, and isn't in the spread.", "200 °C": {"log10_of_the_rate_per_s": {"ωB97M-V": -12.9, "PBE0-D3(BJ)": -12.0, "r²SCAN-D4": -10.0, "ωB97M(2)": -14.0, "CCSD(T)": -13.3}, "spread_across_methods_in_powers_of_ten": 4.0, "in_ωB97M-V": {"set_by": "the products' parting", "ΔH_kJ_per_mol": 289, "log10_of_the_prefactor_of_exp(−ΔH/RT)_per_s": 19.0}}, "300 °C": {"log10_of_the_rate_per_s": {"ωB97M-V": -7.3, "PBE0-D3(BJ)": -6.6, "r²SCAN-D4": -4.9, "ωB97M(2)": -8.3, "CCSD(T)": -7.6}, "spread_across_methods_in_powers_of_ten": 3.3, "in_ωB97M-V": {"set_by": "the products' parting", "ΔH_kJ_per_mol": 288, "log10_of_the_prefactor_of_exp(−ΔH/RT)_per_s": 18.9}}, "400 °C": {"log10_of_the_rate_per_s": {"ωB97M-V": -3.4, "PBE0-D3(BJ)": -2.8, "r²SCAN-D4": -1.4, "ωB97M(2)": -4.2, "CCSD(T)": -3.7}, "spread_across_methods_in_powers_of_ten": 2.8, "in_ωB97M-V": {"set_by": "the products' parting", "ΔH_kJ_per_mol": 286, "log10_of_the_prefactor_of_exp(−ΔH/RT)_per_s": 18.8}}}, "species": [{"species": "SbMe2Ph", "name": "dimethyl(phenyl)antimony", "formula": "C8H11Sb", "spin": "singlet", "starts_relaxed": {"by the learned potential": 24, "by DFT, until clearly higher": 2}, "in_PBE0-D3(BJ)": {"bonds_to_the_centre": [{"ligand": "Me", "count": 2, "distances_Å": {"Sb–C": 2.155}, "bond_order": 0.94, "relaxed_force_constant_N_per_m": 209, "ligand's_intrinsic_charge_e": -0.24}, {"ligand": "Ph", "count": 1, "distances_Å": {"Sb–C": 2.15}, "bond_order": 0.9, "relaxed_force_constant_N_per_m": 220, "ligand's_intrinsic_charge_e": -0.26}], "angles_degrees": {"C–Sb–C": [94, 96]}, "centre's_charge_e": {"intrinsic": 0.74, "Bader": 1.1}, "dipole_moment_D": 0.7, "highest_filled_level_eV": -6.56, "orbital_gap_eV": 5.92, "zero_point_energy_kJ_per_mol": 428.0, "entropy_at_298_K_J_per_mol_K": 431, "strongest_harmonic_infrared_bands_[cm⁻¹,km/mol]": [[526, 32], [719, 32], [746, 40], [781, 37], [3059, 27]], "atoms_Å": "Sb 0.000 0.000 0.000; C -1.902 -0.107 1.007; H -1.798 -0.711 1.908; H -2.636 -0.571 0.350; H -2.240 0.893 1.280; C 0.891 1.296 1.473; H 1.839 1.678 1.097; H 1.072 0.731 2.388; H 0.225 2.131 1.690; C -1.210 2.727 -0.930; C -1.555 3.721 -1.834; C -1.254 3.571 -3.180; C -0.610 2.425 -3.618; C -0.266 1.432 -2.709; C -0.561 1.571 -1.356; H -1.455 2.863 0.118; H -2.060 4.615 -1.487; H -1.521 4.348 -3.886; H -0.373 2.301 -4.668; H 0.237 0.539 -3.064"}}, {"species": "SbMe2", "name": "dimethylantimony", "formula": "C2H6Sb", "spin": "doublet", "⟨S²⟩_in_ωB97M-V": 0.754, "starts_relaxed": {"by the learned potential": 16, "by DFT, until clearly higher": 1}, "in_PBE0-D3(BJ)": {"bonds_to_the_centre": [{"ligand": "Me", "count": 2, "distances_Å": {"Sb–C": 2.16}, "bond_order": 0.97, "relaxed_force_constant_N_per_m": 205, "ligand's_intrinsic_charge_e": -0.23}], "angles_degrees": {"C–Sb–C": [93]}, "centre's_charge_e": {"intrinsic": 0.46, "Bader": 0.7}, "centre's_intrinsic_spin_population": 1.01, "dipole_moment_D": 0.82, "highest_filled_level_eV": -5.53, "orbital_gap_eV": 3.17, "zero_point_energy_kJ_per_mol": 187.7, "entropy_at_298_K_J_per_mol_K": 322, "strongest_harmonic_infrared_bands_[cm⁻¹,km/mol]": [[522, 40], [838, 24], [1455, 16], [3054, 23], [3163, 12]], "atoms_Å": "Sb 0.000 0.000 0.000; C 1.793 -0.312 -1.163; H 2.605 0.291 -0.754; H 2.077 -1.364 -1.120; H 1.621 -0.027 -2.200; C 0.912 -0.697 1.830; H 0.193 -0.646 2.646; H 1.244 -1.728 1.705; H 1.774 -0.073 2.070"}}, {"species": "Ph", "name": "phenyl radical", "formula": "C6H5", "smiles": "[c]1ccccc1", "spin": "doublet", "⟨S²⟩_in_ωB97M-V": 0.759}], "run_times": ["search over shapes, conformers and spins, with the learned potential OrbMol-v2, 3 runs (9 to 20 atoms): 17 to 82 s each on 4 vCPUs (AMD EPYC).", "PBE0-D3(BJ) relaxations and vibrations, in the DFT code (20 atoms): 371 s on 8 vCPUs (Intel Xeon).", "single points in four functionals, with PBE0's charges and bond orders, in the DFT code (20 atoms): 131 s on 8 vCPUs (AMD EPYC).", "PBE0-D3(BJ) relaxations and vibrations, in the DFT code, 2 runs (9 to 11 atoms): 28 to 82 s each on 4 vCPUs (AMD EPYC).", "single points in four functionals, with PBE0's charges and bond orders, in the DFT code, 2 runs (9 to 11 atoms): 41 to 71 s each on 4 vCPUs (AMD EPYC).", "PBE0 single points without and with spin–orbit coupling, in the DFT code (20 atoms): 17 s on 8 vCPUs (AMD EPYC).", "CCSD(T) in a triple-zeta basis, and MP2 in a quadruple-zeta one, in the DFT code (20 atoms): 395 s on 32 vCPUs (AMD EPYC).", "PBE0 single points without and with spin–orbit coupling, in the DFT code, 2 runs (9 to 11 atoms): 17 to 20 s each on 4 vCPUs (AMD EPYC).", "CCSD(T) in a triple-zeta basis, and MP2 in a quadruple-zeta one, in the DFT code (9 atoms): 71 s on 8 vCPUs (Intel Xeon).", "CCSD(T) in a triple-zeta basis, and MP2 in a quadruple-zeta one, in the DFT code (11 atoms): 76 s on 16 vCPUs (AMD EPYC).", "PBE0-D3(BJ) single points of the two unrelaxed fragments, in the DFT code (9 atoms): 6 s on 8 vCPUs (AMD EPYC)."]}